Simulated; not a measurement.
{"formula": "CaLa12Ni6", "space_group": "Im-3", "property": "Bader charges", "method": {"name": "r²SCAN, with Bader's analysis of the density", "program": "our DFT code", "known_error": "In our tests on over 100 crystals, our DFT code's and VASP's mean charges of an element differed by 0.01 e in the median, and by about 0.3 e at most, in perchlorates, where our DFT code's match a calculation with all the electrons."}, "notes": ["A Bader charge is not an oxidation state: in a salt it's usually smaller, and in an alloy it also counts how the atoms share the space.", "Our own script averages the atoms' charges, and gives any maximum of the density on a bond between two like atoms of a non-metal or metalloid to those atoms.", "Electrons between the atoms, as in an electride, count as an atom's unless the density has a maximum there."], "caution": "The crystal's structure or ground state is in some doubt; see the notes after the results.", "structure": {"cell": {"a": 10.405}, "sites": [["Ca", "2a", 0, 0, 0], ["La", "24g", 0, 0.1864, 0.3198], ["Ni", "12e", 0.1222, 0, 0.5]], "relaxed_in": "r²SCAN", "starting_structure": "a calculated one from the Alexandria database"}, "values": {"mean_charges_e": {"Ca": 0.77, "La": 0.66, "Ni": -1.37}, "mean_basin_volumes_Å3": {"Ca": 23.6, "La": 32.6, "Ni": 23.5}, "electrons_outside_the_atoms_per_formula_unit": 0.5}, "ground_state": {"method": "r²SCAN", "program": "our DFT code", "energy_above_hull_meV_per_atom": 22, "magnetic_order": "ferromagnetic", "kind_of_order_is_decided_in_this_method": false}, "notes_on_the_results": {"notes": ["The density has maxima away from the nuclei, whose 0.50 electrons per formula unit belong to no atom.", "The remaining notes are on the crystal's structure and ground state.", "The magnetic order is undecided, since a rougher run with opposed spins, which are slight within the atomic spheres, ended near or below parallel spins and wasn't followed up. DFT often gives a metal weak moments that the real one lacks, so this one's may not be real."]}, "run_times": {"this_property": ["Our DFT code, r²SCAN single point with Bader charges (19 atoms, 6×6×6 k-mesh, spin-polarised): 2.4 min on 16 vCPUs (Intel Xeon)."]}}